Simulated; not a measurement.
{"title": "On fluorinated anatase TiO₂(101), with 10.3 F per nm², one Ti atom takes 2 NH₃", "sort": "ligand addition", "process": "A model of a step in thermal atomic layer etching. Materials and reagents are varied systematically, so this pair needn't be a known or workable etch.", "surface": "fluorinated anatase TiO₂(101), with 10.3 F per nm². The reacting atom is one of the top Ti atoms, chosen for its bonds to F. It starts with 4 O and 2 F as neighbours, of which 1 F is terminal.", "notation": "Each energy is that of its equation's right side less the left, so it's negative where energy is released. What isn't in square brackets is a gas.", "series": [{"series": "On fluorides and fluorinated surfaces, a metal atom takes 2 NH₃", "what_changes": "the surface", "here": "fluorinated anatase TiO₂(101), with 10.3 F per nm²"}, {"series": "On fluorinated anatase TiO₂(101), with 10.3 F per nm², one Ti atom takes 2 of a neutral base", "what_changes": "the ligand", "here": "NH₃"}, {"series": "On fluorinated anatase TiO₂(101), with 10.3 F per nm², one Ti atom takes one NH₃ after another", "what_changes": "their number", "here": 2}], "method": {"slab": "The slab was cut from the bulk crystal, with 4 corrugated layers, of which the lowest is held. Some of the top layer's O were each exchanged for two F, at places that were sought with the learned potential PET-MAD and ranked in r²SCAN+rVV10. Its back has the same ending, which is held too. For this record DFT relaxed all but the 42 held atoms of the slab's 156 (Ti₄₈O₈₄F₂₄), in a periodic cell of 11.33 by 10.25 Å at 90° (1.16 nm²) that is 35 Å high.", "dft": "Plane-wave PAW DFT in our DFT code, with a cutoff of 570 eV (around which the plane waves fade out), a 2×2 mesh of k-points shifted from Γ by 0.5 and 0.5 of a step, Gaussian smearing of 0.02 eV and a dipole correction. Each gas is one molecule in a box, at the same cutoff. Structures were converged on r²SCAN+rVV10's own forces, to 0.03 eV/Å unless a doubt says otherwise, by our optimiser, in which a learned potential only chooses the next point. Each energy is then a single point with a search for lower electronic states, magnetic ones included. The values in HSE06-D3(BJ), rev-vdW-DF2, RPBE and ωB97M-V are such single points on r²SCAN+rVV10's structures, and not those methods' own minima or saddles. RPBE has no dispersion term, so can put a state that dispersion binds, as it does a large adsorbed molecule, far too high. The values on a finer k-mesh are single points on the same structures.", "search": "Each changed surface was searched with the potential PET-MAD-S 1.6, learned from r²SCAN without spin, with D3(BJ) added, in 144 to 576 relaxations from random starts, short hot dynamics, ligands placed anew and hops of anions. Only forms in which every ligand is whole and bonded to the reacting atom, and no other metal atom has moved by over 1.6 Å, were counted. Those counts include a deeper search, from new starts and with more moves of anions, for the surface with 2 NH₃ on its Ti atom and the surface without its Ti atom and 4 F. The vacancy was also searched without the limit on moves, which found nothing over 0.1 eV below the given form. More starts were then made from these states' forms and their relatives' (with other ligands, or more or fewer, on this slab or a like one), and most were first relaxed and ranked with a second learned potential. Such a start led DFT to the given form of [the surface without its Ti atom and 4 F]. This record's counts and times leave out that ranking, and the starts that weren't kept. Molecules' shapes and spins were searched with the learned potential OrbMol-v2. DFT relaxed the lowest one or few of each, and its own lowest is given. A lower form may exist."}, "known_errors": ["This sort of step hasn't been checked against measurements on surfaces.", "A search with twice the effort and another seed led DFT to a form of one of the changed surfaces over 0.1 eV lower in 11 of 46 repeated cases (by up to 1.33 eV). Those repeats were made without any deeper search. On halides, slabs with 1.5 to 2.1 times the atoms changed 12 cases' energies by 0.076 eV on average (2.1% of their mean size), and by at most 0.22. VASP, on the same structures and where it found the same total moments, changed 26 cases' energies by 0.035 eV on average (1.3% of their mean size), and by at most 0.18. A finer k-mesh changed 24 cases' energies by 0.007 eV on average (0.2% of their mean size), and by at most 0.08.", "With two or more ligands on the atom, one search alone can miss a far lower form. ", "Molecules and crystals passed our check of the changes between like cases, against measured or tabulated enthalpies, which include the vibrations that these energies lack. r²SCAN+rVV10's mean errors, with their shares of the enthalpies' mean size, were 0.17 eV (5%) for 19 sublimations of halides, 0.10 eV (9%) for 13 gaseous dimers and adducts, 0.31 eV (33%) for 9 gas reactions that each exchange two to four F for Cl (half of it from InF₃ alone) and 0.33 eV (35%) for 4 reactions that form gaseous acetylacetonates. In the first two groups its values mostly lie above the enthalpies. On r²SCAN+rVV10's structures the four shares were 4, 8, 50 and 52% in HSE06-D3(BJ); 11, 10, 39 and 46% in rev-vdW-DF2; 43, 42, 41 and 53% in RPBE; 4, 5, 35 and 24% in ωB97M-V.", "Energies are electronic ones, extrapolated to no smearing, with no zero-point, thermal or entropy terms and no spin–orbit coupling. They hold for this slab and coverage, and the slab's size wasn't varied for this case.", "These are differences between minima. No barrier was calculated, nor any decomposition of the ligands, and each gas is the one written molecule, though some would condense or form larger ones."], "values": [{"quantity": "energy to take up the last ligand", "definition": "[the surface with 1 NH₃ on its Ti atom] + NH₃ → [the surface with 2 NH₃ on its Ti atom]", "eV": {"r²SCAN+rVV10": -0.77, "HSE06-D3(BJ)": -0.67, "rev-vdW-DF2": -0.69, "RPBE": -0.31, "ωB97M-V": -0.71, "r²SCAN+rVV10 on a finer k-mesh": -0.77}, "agreement": "The 4 methods with dispersion agree on the sign, and span 0.10 eV, or 13% of r²SCAN+rVV10's value. RPBE, without dispersion, has the same sign as r²SCAN+rVV10."}, {"quantity": "energy for the atom to leave with its ligands", "definition": "[the surface with 2 NH₃ on its Ti atom] → [the surface without its Ti atom and 4 F] + TiF₄(NH₃)₂", "eV": {"r²SCAN+rVV10": 3.47, "HSE06-D3(BJ)": 3.43, "rev-vdW-DF2": 2.82, "RPBE": 0.78, "ωB97M-V": 3.39, "r²SCAN+rVV10 on a finer k-mesh": 3.47}, "agreement": "The 4 methods with dispersion agree on the sign, and span 0.65 eV, or 19% of r²SCAN+rVV10's value. RPBE, without dispersion, has the same sign as r²SCAN+rVV10."}, {"quantity": "energy for the atom to leave as its plain halide", "definition": "[the starting surface] → [the surface without its Ti atom and 4 F] + TiF₄", "eV": {"r²SCAN+rVV10": 3.5, "HSE06-D3(BJ)": 3.53, "rev-vdW-DF2": 2.78, "RPBE": 1.11, "ωB97M-V": 3.47, "r²SCAN+rVV10 on a finer k-mesh": 3.5}, "agreement": "The 4 methods with dispersion agree on the sign, and span 0.75 eV, or 21% of r²SCAN+rVV10's value. RPBE, without dispersion, has the same sign as r²SCAN+rVV10."}, {"quantity": "energy of the whole removal from this site", "definition": "[the starting surface] + 2 NH₃ → [the surface without its Ti atom and 4 F] + TiF₄(NH₃)₂", "eV": {"r²SCAN+rVV10": 1.92, "HSE06-D3(BJ)": 2.11, "rev-vdW-DF2": 1.47, "RPBE": 0.37, "ωB97M-V": 1.98, "r²SCAN+rVV10 on a finer k-mesh": 1.92}, "agreement": "The 4 methods with dispersion agree on the sign, and span 0.64 eV, or 33% of r²SCAN+rVV10's value. RPBE, without dispersion, has the same sign as r²SCAN+rVV10."}], "notes": ["In the search for the surface with 2 NH₃ on its Ti atom, the learned potential met a form 0.18 eV below its own lowest, in which a ligand was no longer bonded to the reacting atom, and which DFT didn't calculate. That form was passed over, so the state may be metastable.", "Around the vacancy, 1 of the surface's own O has changed site. That state's energy includes this, on which the methods can differ much."], "states": {"about": "All of these are r²SCAN+rVV10's, unless a key names another method. An atom's number is its place in the cell, and a bonded neighbour is any atom within about 1.3 times the sum of the covalent radii. A slab's gap and edges are those of the whole thin slab at its k-points, surface states and underside included, so they aren't the material's own. Those points omit Γ, so they can overstate even the slab's gap, and serve only to compare states. Where a molecule has no bound empty level, its LUMO is a state of its box. The dipole is the whole cell's, and is positive where its positive end is on top. Numbers differ from state to state. Positions are those of the reacting atom, its ligands and their bonded neighbours, or of the atoms around a vacancy, with the vacuum along +z.", "each": [{"state": "the starting surface", "formula": "Ti₄₈O₈₄F₂₄", "bonded_neighbours_Å": {"Ti144": "F156 1.75, F150 1.99, O138 1.93, O137 1.93, O131 1.97, O118 2.07"}, "bonds_that_tie_it_to_the_surface_Å": {"Ti144": [1.93, 1.93, 1.97, 1.99, 2.07]}, "bader_charges_e": {"Ti144": 2.42}, "gap_eV": {"r²SCAN+rVV10": 2.98, "HSE06-D3(BJ)": 4.13}, "band_edges_from_the_vacuum_eV": {"r²SCAN+rVV10": {"highest_filled": -9.61, "lowest_empty": -6.63}, "HSE06-D3(BJ)": {"highest_filled": -10.48, "lowest_empty": -6.35}}, "dipole_e_Å": -0.02, "positions_Å": "O118 7.54 7.32 17.61; O131 7.54 4.38 18.50; O137 9.43 5.88 19.04; O138 5.65 5.88 19.03; Ti144 7.54 6.17 19.33; F150 7.54 8.07 19.91; F156 7.54 5.75 21.02"}, {"state": "the surface with 1 NH₃ on its Ti atom", "formula": "Ti₄₈NH₃O₈₄F₂₄", "other_starts_relaxed_by_dft_lie_higher_by_eV": [0.27, 0.46], "bonded_neighbours_Å": {"Ti144": "F156 1.77, F150 1.98, O138 1.89, O137 2.07, O131 2.11, O118 2.26, N157 2.24"}, "bonds_that_tie_it_to_the_surface_Å": {"Ti144": [1.89, 1.98, 2.07, 2.11, 2.26]}, "ligands'_bonds_to_metal_atoms_Å": ["NH₃: N157–Ti144 2.24"], "rise_from_its_starting_place_Å": 0.27, "bader_charges_e": {"Ti144": 2.4, "N157": -1.09, "sum over the ligands": 0.19}, "gap_eV": {"r²SCAN+rVV10": 2.98, "HSE06-D3(BJ)": 4.13}, "dipole_e_Å": 0.5}, {"state": "the surface with 2 NH₃ on its Ti atom", "formula": "Ti₄₈N₂H₆O₈₄F₂₄", "other_starts_relaxed_by_dft_lie_higher_by_eV": [0.22, 0.56], "bonded_neighbours_Å": {"Ti144": "F156 1.77, F150 2.05, O138 2.01, O137 2.02, O131 2.17, N157 2.25, N161 2.26"}, "bonds_that_tie_it_to_the_surface_Å": {"Ti144": [2.01, 2.02, 2.05, 2.17]}, "ligands'_bonds_to_metal_atoms_Å": ["NH₃: N157–Ti144 2.25", "NH₃: N161–Ti144 2.26"], "rise_from_its_starting_place_Å": 0.72, "bader_charges_e": {"Ti144": 2.39, "N157": -1.1, "N161": -1.09, "sum over the ligands": 0.34}, "gap_eV": {"r²SCAN+rVV10": 2.97, "HSE06-D3(BJ)": 4.12}, "band_edges_from_the_vacuum_eV": {"r²SCAN+rVV10": {"highest_filled": -7.98, "lowest_empty": -5.0}, "HSE06-D3(BJ)": {"highest_filled": -8.8, "lowest_empty": -4.68}}, "dipole_e_Å": 1.02, "positions_Å": "O131 7.55 4.33 18.62; O137 9.39 5.82 19.23; O138 5.71 5.81 19.25; Ti144 7.55 5.96 20.05; F150 7.47 8.00 19.88; F156 7.63 4.60 21.17; N157 6.20 6.65 21.71; H158 5.29 6.20 21.63; H159 6.05 7.65 21.69; H160 6.57 6.39 22.62; N161 8.95 6.85 21.59; H162 8.52 7.22 22.43; H163 9.47 7.61 21.17; H164 9.63 6.15 21.86"}, {"state": "NH₃", "formula": "NH₃", "bader_charges_e": {"N1": -1.05}}, {"state": "the surface without its Ti atom and 4 F", "formula": "Ti₄₇O₈₄F₂₀", "other_starts_relaxed_by_dft_lie_higher_by_eV": [0.09, 0.11, 0.27], "bonded_neighbours_Å": {"F151": "Ti123 1.98, Ti141 2.00", "O138": "Ti121 1.79, Ti140 1.85", "O118": "Ti124 1.79, Ti108 1.86", "O131": "Ti123 1.77, Ti121 1.84", "Ti123": "O131 1.77, O111 1.88, O115 1.97, O130 2.08, F151 1.98, F147 1.98", "Ti124": "O114 1.78, O118 1.79, O129 1.93, O127 1.93, O135 2.14", "Ti140": "O120 1.80, O137 1.84, O138 1.85, O134 1.94, O128 2.07", "Ti141": "F148 1.76, F151 2.00, F144 2.04, O134 1.86, O130 1.89, O117 2.06"}, "gap_eV": {"r²SCAN+rVV10": 2.94, "HSE06-D3(BJ)": 4.1}, "dipole_e_Å": 0.5, "positions_Å": "O118 18.85 7.41 17.59; Ti123 9.31 3.95 18.30; Ti124 18.87 9.12 18.12; O131 7.54 3.99 18.49; O138 16.89 5.73 19.19; Ti140 15.12 6.24 19.05; Ti141 11.41 6.06 19.31; F151 9.44 5.80 19.01"}, {"state": "TiF₄(NH₃)₂", "formula": "TiN₂H₆F₄", "bonded_neighbours_Å": {"Ti1": "F2 1.78, F3 1.78, F5 1.82, F4 1.82, N6 2.30, N10 2.30"}, "bader_charges_e": {"Ti1": 2.45, "F2": -0.65, "F3": -0.65, "F4": -0.68, "F5": -0.68, "N6": -1.1, "N10": -1.1}, "homo_lumo_gap_eV": {"r²SCAN+rVV10": 5.42, "HSE06-D3(BJ)": 6.89}, "positions_Å": "Ti1 8.33 8.24 8.71; F2 9.00 9.34 9.93; F3 8.72 6.62 9.35; F4 9.65 8.36 7.46; F5 6.58 8.31 9.21; N6 7.68 10.15 7.62; H7 6.68 10.25 7.51; H8 8.14 10.30 6.73; H9 7.99 10.89 8.25; N10 7.36 7.08 6.97; H11 7.81 7.23 6.08; H12 6.36 7.24 6.87; H13 7.49 6.11 7.23"}, {"state": "TiF₄", "formula": "TiF₄", "bonded_neighbours_Å": {"Ti1": "F4 1.75, F5 1.75, F3 1.75, F2 1.75"}, "bader_charges_e": {"Ti1": 2.42, "F5": -0.61}}]}, "run_times": ["r²SCAN+rVV10 relaxation in our DFT code, with the learned potential PET-MAD choosing the steps, 15 runs (151 to 164 atoms): 128 to 1,072 s each on 16 vCPUs (AMD EPYC, AMD EPYC 9755, Intel Xeon).", "r²SCAN+rVV10 single point in our DFT code, with a search for lower electronic states, 15 runs (151 to 164 atoms): 358 to 902 s each on 16 vCPUs (AMD EPYC, AMD EPYC 9755, Intel Xeon, Intel Xeon 6975P-C).", "search for low forms with the learned potential PET-MAD and D3(BJ), 7 runs (151 to 164 atoms): 1,650 to 5,008 s each on 16 vCPUs (AMD EPYC, Intel Xeon).", "search for low forms with the learned potential PET-MAD and D3(BJ) (156 atoms): 3,564 s on 32 vCPUs (AMD EPYC).", "rev-vdW-DF2 single point in our DFT code, with a search for lower electronic states, 5 runs (151 to 164 atoms): 239 to 427 s each on 16 vCPUs (AMD EPYC 9755, Intel Xeon, Intel Xeon 6975P-C).", "RPBE single point in our DFT code, with a search for lower electronic states, 5 runs (151 to 164 atoms): 280 to 353 s each on 16 vCPUs (AMD EPYC, AMD EPYC 9755, Intel Xeon, Intel Xeon 6975P-C).", "HSE06-D3(BJ) single point in our DFT code, with a search for lower electronic states (156 atoms): 48 s on one H200.", "ωB97M-V single point in our DFT code, with a search for lower electronic states (156 atoms): 125 s on one H200.", "r²SCAN+rVV10 single point in our DFT code, with a search for lower electronic states, 5 runs (151 to 164 atoms): 519 to 1,046 s each on 32 vCPUs (AMD EPYC, AMD EPYC 9755).", "HSE06-D3(BJ) single point in our DFT code, with a search for lower electronic states, 4 runs (151 to 164 atoms): 51 to 55 s each on one H100.", "ωB97M-V single point in our DFT code, with a search for lower electronic states, 4 runs (151 to 164 atoms): 136 to 155 s each on one H100.", "search for a molecule's low forms with the learned potential OrbMol-v2, 3 runs (5 to 13 atoms): 13 to 23 s each on 8 vCPUs (AMD EPYC, Intel Xeon).", "r²SCAN+rVV10 relaxation of a molecule in our DFT code, with the learned potential OrbMol-v2 choosing the steps, 3 runs (4 to 13 atoms): 15 to 61 s each on 16 vCPUs (AMD EPYC, Intel Xeon).", "r²SCAN+rVV10 single point of a molecule in our DFT code, with a search for lower electronic states, 6 runs (4 to 13 atoms): 36 to 77 s each on 8 vCPUs (AMD EPYC, AMD EPYC 9755).", "rev-vdW-DF2 single point of a molecule in our DFT code, with a search for lower electronic states, 3 runs (4 to 13 atoms): 23 to 36 s each on 8 vCPUs (AMD EPYC).", "RPBE single point of a molecule in our DFT code, with a search for lower electronic states, 3 runs (4 to 13 atoms): 12 to 24 s each on 8 vCPUs (AMD EPYC, AMD EPYC 9755).", "HSE06-D3(BJ) single point of a molecule in our DFT code, with a search for lower electronic states (4 atoms): 23 s on 8 vCPUs (AMD EPYC).", "ωB97M-V single point of a molecule in our DFT code, with a search for lower electronic states (4 atoms): 68 s on 8 vCPUs (AMD EPYC).", "HSE06-D3(BJ) single point of a molecule in our DFT code, with a search for lower electronic states (13 atoms): 33 s on 16 vCPUs (AMD EPYC).", "ωB97M-V single point of a molecule in our DFT code, with a search for lower electronic states (13 atoms): 190 s on 16 vCPUs (Intel Xeon 6975P-C).", "HSE06-D3(BJ) single point of a molecule in our DFT code, with a search for lower electronic states (5 atoms): 11 s on one H200.", "ωB97M-V single point of a molecule in our DFT code, with a search for lower electronic states (5 atoms): 10 s on one H200."]}